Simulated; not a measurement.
{"formula": "Ca2Ta2O7", "space_group": "Fd-3m", "property": "spin–orbit splittings at the band edges", "method": {"name": "r²SCAN with spin–orbit coupling", "program": "dft", "known_error": "In our tests on 11 semiconductors with no atom heavier than tellurium, r²SCAN's split-off energies were typically 5% under the measured ones (in Carrier and Wei, arXiv:cond-mat/0403409), while its gaps are usually too narrow, and its spin splittings have had only one test against measurement (Sakano et al., arXiv:1205.3005)."}, "notes": ["The bands, and so the gap, were made self-consistent with spin–orbit coupling, with no atom moved.", "The crystal has an inversion, which with time reversal keeps every level twofold, so no band's spins are split.", "The remaining notes are on the crystal's structure and ground state.", "A real form can lie above another if it is made at high pressure or temperature. DFT can also misrank two forms, as r²SCAN puts rutile above anatase, and hcp Co above bcc.", "The gap in r²SCAN is typically 20 to 30% too narrow, by our tests."], "values": {"r²SCAN_gap_without_the_coupling_eV": 2.77, "r²SCAN_gap_with_the_coupling_eV": 2.72, "valence_top_at": "Γ", "conduction_bottom_at": "Γ", "valence_split_off_energy_eV": 0.023, "valence_spin_splitting_meV": 0, "valence_spin_splitting_coefficient_α_eV_Å": 0, "conduction_spin_splitting_meV": 0, "conduction_spin_splitting_coefficient_α_eV_Å": 0}, "structure": {"origin_choice": 2, "cell": {"a": 10.432}, "sites": [["Ca", "16c", 0, 0, 0], ["Ta", "16d", 0.5, 0.5, 0.5], ["O", "8a", 0.125, 0.125, 0.125], ["O", "48f", 0.4326, 0.125, 0.125]], "relaxed_in": "r²SCAN", "starting_structure": "a measured one from the Crystallography Open Database"}, "ground_state": {"method": "r²SCAN", "program": "dft", "energy_above_hull_meV_per_atom": 15, "magnetic_order": "none"}, "notes_on_the_results": {"notes": ["Without the coupling, the valence edge at Γ is a threefold level. With it, the edge there is fourfold, counting spins, and a twofold level lies 23 meV lower, which is the split-off energy.", "Without the coupling, the conduction edge isn't a threefold level that lies clear of the other bands, so it gets no split-off energy.", "The remaining notes are on the crystal's structure and ground state.", "The crystal lies 15 meV per atom above another structure of this formula, one built by analogy with a form of Ca₂Nb₂O₇, in space group P2_1."]}, "run_times": {"this_property": ["r²SCAN+SOC single point with band energies (22 atoms, 3×3×3 k-mesh, with a search for the band edges): 2.4 min on 16 vCPUs (Intel Xeon)."]}}